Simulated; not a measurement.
{"formula": "CoMnSe2", "space_group": "P-4m2", "property": "magnetic ground state among collinear orders", "method": {"name": "r²SCAN+rVV10", "program": "dft", "known_error": "On metals of V to Ni other than oxides and halides in our tests, it told rightly whether a magnet has a net moment or is an antiferromagnet in 82 of 96, made strong magnets' net moments 14% too large on average, and gave moments to 13 of 22 that have no magnetic order. Its competing phases and elements may have used one too. Put on one zero, their energies agreed within 0.13 meV per atom in nine of ten, but about one magnetic run in fifty ended in another state."}, "notes": ["The moments are spins alone, and a site's is that within a sphere whose radius is about 0.4 of its atom's shortest bond.", "The polarisation is averaged over about 0.1 eV.", "Without a U, r²SCAN+rVV10 can turn an insulating sulfide or selenide with moments into a metal, as r²SCAN did GaV₄S₈ in our tests, though most such metals had no gap in HSE06 either.", "r²SCAN+rVV10 can give a metal moments that are too large, or that the real one lacks, and can choose the wrong order.", "r²SCAN puts the magnetic metals Cr, Fe and Co too low in energy beside many of their compounds, so this crystal's energy above the hull may be too high."], "caution": "Some of these results are doubtful; see the notes after them.", "structure": {"cell": {"a": 4.071, "c": 5.292}, "sites": [["Co", "1a", 0, 0, 0], ["Mn", "1b", 0.5, 0.5, 0], ["Se", "2g", 0, 0.5, 0.2631]], "relaxed_in": "r²SCAN+rVV10", "starting_structure": "a calculated one from the Alexandria database"}, "values": {"magnetic_order": "ferrimagnetic", "kind_of_order_is_decided_in_this_method": true, "net_moment_μB_per_formula_unit": 2.0, "magnetisation_T": 0.27, "site_moments_μB": {"Co": -2.12, "Mn": 3.98, "Se": -0.05}, "spin_polarisation_at_fermi_level_percent": 100, "whole_band_gap_of_the_insulating_spin_eV": 1.73, "list_of_orders": [{"order": "the ground state's order (spins opposed in all of the Co–Mn pairs at 2.88 Å, none of the Co–Co pairs at 4.07 Å and none at 5.29 Å)", "energy_meV_per_magnetic_atom": 0}, {"order": "spins opposed in all of the Co–Mn pairs at 2.88 Å, none of the Co–Co pairs at 4.07 Å and half at 5.29 Å", "energy_meV_per_magnetic_atom": 1.0}, {"order": "spins opposed in all of the Co–Mn pairs at 2.88 Å, none of the Co–Co pairs at 4.07 Å and all at 5.29 Å", "energy_meV_per_magnetic_atom": 2.0}]}, "ground_state": {"method": "r²SCAN+rVV10", "program": "dft", "energy_above_hull_meV_per_atom": 111}, "notes_on_the_results": {"notes": ["By their coarse meshes of k-points, the list's energies can be several meV off.", "The crystal's relaxation moved far from the starting structure.", "Another structure of this formula, one from the Materials Project in space group P-3m1, lies 41 meV per atom below the crystal.", "Spins are opposed in all of the Co–Mn pairs at 2.88 Å and in none of the Co–Co pairs at 4.07 Å.", "This is the lowest state found from 16 collinear starts. The list's distances and energies, per Co or Mn atom, are from rougher runs with fewer k-points, on the structure relaxed from parallel spins. Some spins of a parallel start turned over by themselves, so there is no relaxed parallel state to compare with. The list leaves out further states, from +38 up.", "It is a half-metal, with its gap in the minority spin."]}}